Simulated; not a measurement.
{"formula": "CdZn7Se8", "space_group": "F-43m", "property": "effective masses", "method": {"name": "r²SCAN without spin–orbit coupling or phonons, as the bare bands' conductivity masses, averaged over each edge's carriers at 300 K", "program": "The DFT code and BoltzTraP2 26.3.1", "known_error": "In our tests against HSE06 with spin–orbit coupling, r²SCAN's mean masses were 8% off for the electrons of 12 semiconductors and 13% off for the holes of nine, which were mostly too light."}, "notes": ["The distance to the next band is the least at one k-point, among the states within 0.1 eV of the edge.", "Spin–orbit coupling splits a degenerate valence top, and in our tests on nine cubic crystals made the holes' density-of-states mass 1.8 times lighter.", "The calculated cell is nearly 8 copies of a smaller one. That folds the bands, so the next band can be the same one, brought from another wavevector.", "The remaining notes are on the crystal's structure and ground state.", "The gap in r²SCAN is typically 20 to 30% too narrow, by our tests."], "values": {"electron_mass_mₑ": 0.13, "electron_density_of_states_mass_mₑ": 0.13, "effective_density_of_conduction_states_at_300_K_per_cm3": 1.1e+18, "distance_to_the_next_conduction_band_eV": 1.18, "hole_mass_mₑ": 0.71, "hole_density_of_states_mass_mₑ": 2.2, "effective_density_of_valence_states_at_300_K_per_cm3": 8e+19, "distance_to_the_next_valence_band_eV": 0.0}, "structure": {"cell": {"a": 11.452}, "sites": [["Cd", "4a", 0, 0, 0], ["Zn", "4b", 0.5, 0.5, 0.5], ["Zn", "24g", 0.0007, 0.25, 0.25], ["Se", "16e", 0.3749, 0.3749, 0.3749], ["Se", "16e", 0.8692, 0.8692, 0.8692]], "relaxed_in": "r²SCAN", "starting_structure": "an ordered model of a disordered alloy, made by putting other elements into a structure from the Materials Project or the Crystallography Open Database and relaxing it with the learned potential PET-OMat"}, "ground_state": {"method": "r²SCAN", "program": "dft", "energy_above_hull_meV_per_atom": 12, "magnetic_order": "none"}, "notes_on_the_results": {"notes": ["Three bands meet at the valence top."]}, "run_times": {"this_property": ["r²SCAN single point with band energies (16 atoms, 3×3×3 k-mesh, bands at 10 k-points): 12 s on 4 vCPUs (AMD EPYC).", "r²SCAN single point with band energies, 5 runs (16 atoms, 3×3×3 k-mesh): from 14 s (bands at 54 k-points) to 45 s (bands at 320 k-points) on 16 vCPUs (AMD EPYC), summing to 2.6 min.", "BoltzTraP2, band interpolation and Boltzmann transport (16 atoms, 4 bands, 316 irreducible k-points): 7 s on 4 vCPUs (AMD EPYC).", "Together these used 44 vCPU-minutes."]}}